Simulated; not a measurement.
{"formula": "Ag2In2GeSe6", "space_group": "Cc", "property": "each d shell's own U and V, and the gap and moments with them", "method": {"name": "linear response for U and V in r²SCAN, starting from the crystal as relaxed in r²SCAN+rVV10", "program": "dft", "settings": {"element": "Ag"}, "run_in": "r²SCAN+U+V", "as_run": ["Linear response in the DFT code, in r²SCAN, gives this crystal no U. Ag has a full d shell, with every orbital at least 98% filled, and a full shell barely responds to a shift of its levels, so that a U from it would mean nothing."], "in_general": "U, the repulsion within a d shell, and V, that with the ligands' p shells, come from their occupations' response to shifted levels, self-consistently in r²SCAN, on the ground state's structure and magnetic order. A U belongs to its functional and orbitals, here the 2+ ions'. Gaps missed measured ones by 0.4 eV on average in chlorides, bromides and chalcogenides, and 1 in oxides. MnF₂'s is over 3 eV too narrow. The DFT code calculates the states, their responses and each U and V. Our own scripts take means, gaps and orbitals' shares from its outputs, and the middle of any V that it gives only as a range."}, "values": {"mean_U_by_linear_response_in_r²SCAN_in_eV": null, "mean_V_to_the_ligands_by_linear_response_in_r²SCAN_in_eV": null, "band_gap_by_r²SCAN+U+V_in_eV": null, "band_gap_by_r²SCAN+U_with_its_own_U_and_no_V_in_eV": null, "largest_moment_of_an_atom_by_r²SCAN+U+V_in_μB": null}, "structure": {"cell": {"a": 12.758, "b": 7.512, "c": 12.707, "beta": 109.69}, "sites": [["Ag", "4a", 0, 0.0906, 0], ["Ag", "4a", 0.2044, 0.2883, 0.6659], ["In", "4a", 0.0231, 0.4051, 0.3102], ["In", "4a", 0.3406, 0.0632, 0.0084], ["Ge", "4a", 0.2747, 0.2364, 0.2502], ["Se", "4a", 0.0135, 0.2612, 0.4942], ["Se", "4a", 0.1953, 0.0082, 0.8072], ["Se", "4a", 0.1967, 0.2666, 0.0567], ["Se", "4a", 0.2305, 0.4863, 0.3374], ["Se", "4a", 0.3941, 0.2347, 0.6217], ["Se", "4a", 0.4674, 0.2455, 0.2949]], "relaxed_in": "r²SCAN+rVV10", "starting_structure": "a measured one from the Crystallography Open Database"}, "notes_on_the_results": {"notes": ["Linear response in the DFT code, in r²SCAN, gives this crystal no U. Ag has a full d shell, with every orbital at least 98% filled, and a full shell barely responds to a shift of its levels, so that a U from it would mean nothing."]}, "run_times": {"this_calculation": ["r²SCAN+U+V ground state (22 atoms, 3 k-points): 14 s on 60 vCPUs (AMD EPYC)."]}}